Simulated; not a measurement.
{"formula": "C13H21Cl2FN2Pd", "space_group": "P-1", "property": "orbital make-up of the electronic states", "method": {"name": "r²SCAN+rVV10, with Löwdin's projections of the states", "program": "our DFT code", "known_error": "In our tests on 61 crystals, our DFT code and VASP agreed within 0.05 eV on a centre and 1 point on a share nine times in ten, but another choice of orbitals often changes a share by 10 to 60% of itself, and typically moves a centre by 0.1 eV, or by 0.3 for an early metal's d and 0.7 for a metal's p."}, "notes": ["Our DFT code projects the states on free atoms' orbitals, made orthogonal by Löwdin's method, and our own script averages over energy, so counts and shares are approximate.", "A shell's centre is the mean energy of the middle 80% of its filled states, over all its element's atoms, and its marks are the means around their 10% and 90% points. Its count includes its share of the bonds, so a formally empty shell has one too.", "Energies are from the valence-band top, and states are counted down to −12 eV. A shell may have gaps between its marks, so its centre is a mean and needn't be a level. Weight in a distant band can pull a mark far out, and the centre too.", "The shares of the highest filled and the lowest empty state are means over any states that are degenerate with them. Those within 0.3 eV can differ, since a flatter band nearby can outweigh that state.", "The rest of the states lies in shells that aren't named, such as most elements' outer s, or in no orbital, as between the atoms. Most metals' empty p shells aren't projected on, so their neighbours' counts and shares take in part of that weight.", "The remaining notes are on the crystal's structure and ground state.", "In a crystal of molecules, the gap in r²SCAN+rVV10 was typically 35 to 45% narrower than by G₀W₀ in our tests."], "caution": "Some of these results are doubtful; see the notes after them.", "structure": {"cell": {"a": 8.334, "b": 9.377, "c": 11.414, "alpha": 105.78, "beta": 95.47, "gamma": 115.79}, "sites": [["N", "2i", 0.013, 0.3681, 0.2748], ["N", "2i", 0.4786, 0.0629, 0.2877], ["H", "2i", 0.0127, 0.4145, 0.7048], ["H", "2i", 0.0329, 0.8049, 0.9034], ["H", "2i", 0.0597, 0.1754, 0.5536], ["H", "2i", 0.087, 0.5362, 0.1707], ["H", "2i", 0.0843, 0.1745, 0.2241], ["H", "2i", 0.1238, 0.556, 0.4553], ["H", "2i", 0.1761, 0.387, 0.436], ["H", "2i", 0.1997, 0.0758, 0.5842], ["H", "2i", 0.2036, 0.3453, 0.1706], ["H", "2i", 0.1942, 0.4705, 0.9882], ["H", "2i", 0.2342, -0.0037, 0.1572], ["H", "2i", 0.289, 0.5459, 0.3704], ["H", "2i", 0.2649, 0.1298, 0.9672], ["H", "2i", 0.2877, 0.1095, 0.3794], ["H", "2i", 0.2916, 0.8513, 0.3282], ["H", "2i", 0.3671, 0.9018, 0.0987], ["H", "2i", 0.4551, 0.8215, 0.2471], ["H", "2i", 0.462, 0.2879, 0.3547], ["H", "2i", 0.4725, 0.052, 0.5912], ["H", "2i", 0.4743, 0.363, 0.9065], ["H", "2i", 0.4818, 0.7849, 0.5279], ["Pd", "2i", 0.2398, 0.7944, 0.6985], ["C", "2i", 0.0224, 0.5186, 0.783], ["C", "2i", 0.0709, 0.2642, 0.1857], ["C", "2i", 0.1596, 0.4706, 0.3917], ["C", "2i", 0.1656, 0.1769, 0.6192], ["C", "2i", 0.2127, 0.6156, 0.8672], ["C", "2i", 0.2828, 0.5761, 0.9622], ["C", "2i", 0.3325, 0.7493, 0.8347], ["C", "2i", 0.375, 0.0197, 0.1566], ["C", "2i", 0.4101, 0.1995, 0.0146], ["C", "2i", 0.4332, 0.1761, 0.3792], ["C", "2i", 0.4338, 0.91, 0.3194], ["C", "2i", 0.4706, 0.6692, 0.0209], ["C", "2i", 0.4796, 0.1585, 0.1088], ["Cl", "2i", 0.0775, 0.1482, 0.7527], ["Cl", "2i", 0.3668, 0.3772, 0.662], ["F", "2i", 0.1474, 0.8337, 0.5385]], "relaxed_in": "r²SCAN+rVV10", "starting_structure": "a measured one from the Crystallography Open Database"}, "values": {"filled_shells": {"N 2p": {"electrons_per_atom": 3.1, "centre_eV": -5.46, "lower_mark_eV": -8.2, "upper_mark_eV": -1.8}, "H 1s": {"electrons_per_atom": 0.7, "centre_eV": -5.97, "lower_mark_eV": -10.2, "upper_mark_eV": -3.2}, "Pd 4d": {"electrons_per_atom": 8.8, "centre_eV": -1.44, "lower_mark_eV": -4.5, "upper_mark_eV": -0.2}, "C 2p": {"electrons_per_atom": 2.9, "centre_eV": -5.46, "lower_mark_eV": -8.9, "upper_mark_eV": -1.9}, "Cl 3p": {"electrons_per_atom": 5.1, "centre_eV": -3.75, "lower_mark_eV": -6.8, "upper_mark_eV": -2.3}, "F 2p": {"electrons_per_atom": 5.7, "centre_eV": -2.6, "lower_mark_eV": -4.1, "upper_mark_eV": -1.3}}, "shares_within_0.3_eV_of_the_valence_band_top_percent": {"Pd 4d": 57, "C 2p": 25, "F 2p": 4, "N 2p": 3, "H 1s": 2, "the rest": 8}, "shares_within_0.3_eV_of_the_conduction_band_bottom_percent": {"C 2p": 37, "Pd 4d": 17, "Cl 3p": 9, "N 2p": 7, "H 1s": 6, "F 2p": 1, "the rest": 24}, "shares_of_the_highest_filled_state_percent": {"C 2p": 45, "Pd 4d": 44, "F 2p": 8, "H 1s": 1, "the rest": 1}, "shares_of_the_lowest_empty_state_percent": {"C 2p": 32, "Cl 3p": 14, "Pd 4d": 13, "H 1s": 7, "N 2p": 4, "F 2p": 1, "the rest": 28}}, "ground_state": {"method": "r²SCAN+rVV10", "program": "our DFT code", "energy_above_hull_meV_per_atom": 225, "magnetic_order": "none"}, "notes_on_the_results": {"notes": ["What a shell has below the lowest energy that is counted, as in the 2s bands of N, O and F, is left out, so its count can be short. That limit may run through a band here, so the marks and centres of H 1s may depend on it."]}, "run_times": {"this_property": ["Our DFT code, r²SCAN+rVV10 single point with density of states (80 atoms, 48 k-points, 336-point k-mesh for the density of states): 8.1 min on 16 vCPUs (Intel Xeon)."]}}